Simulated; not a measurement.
{"formula": "Ba3In2As4", "space_group": "Pnnm", "property": "spin–orbit splittings at the band edges", "method": {"name": "r²SCAN with spin–orbit coupling", "program": "dft", "known_error": "In our tests on 11 semiconductors with no atom heavier than tellurium, r²SCAN's split-off energies were typically 5% under the measured ones (in Carrier and Wei, arXiv:cond-mat/0403409), while its gaps are usually too narrow, and its spin splittings have had only one test against measurement (Sakano et al., arXiv:1205.3005)."}, "notes": ["The bands, and so the gap, were made self-consistent with spin–orbit coupling, with no atom moved.", "The crystal has an inversion, which with time reversal keeps every level twofold, so no band's spins are split."], "caution": "The crystal's structure or ground state is in some doubt; see the notes after the results.", "values": {"r²SCAN_gap_without_the_coupling_eV": 0.47, "r²SCAN_gap_with_the_coupling_eV": 0.43, "valence_top_at": "Γ", "conduction_bottom_at": "Γ", "valence_spin_splitting_meV": 0, "valence_spin_splitting_coefficient_α_eV_Å": 0, "conduction_spin_splitting_meV": 0, "conduction_spin_splitting_coefficient_α_eV_Å": 0}, "structure": {"cell": {"a": 7.471, "b": 17.154, "c": 4.523}, "sites": [["Ba", "2a", 0, 0, 0], ["Ba", "4g", 0.3098, 0.2021, 0], ["In", "4g", 0.1296, 0.4172, 0], ["As", "4g", 0.2264, 0.5675, 0], ["As", "4g", 0.2526, 0.8383, 0]], "relaxed_in": "r²SCAN+rVV10", "starting_structure": "a guess, made by putting other elements into another crystal's structure, and relaxing or resizing it with learned potentials"}, "ground_state": {"method": "r²SCAN+rVV10", "program": "dft", "energy_above_hull_meV_per_atom": 0, "magnetic_order": "none"}, "notes_on_the_results": {"notes": ["Without the coupling, neither edge is a threefold level that lies clear of the other bands, so no split-off energy is given.", "The remaining notes are on the crystal's structure and ground state.", "In r²SCAN+rVV10, a gap as narrow as this crystal's is often half the real one, or less."]}, "run_times": {"this_property": ["r²SCAN single point, 2 runs (18 atoms): 15 s (16 k-points) and 39 s (80 k-points) on 4 vCPUs (AMD EPYC).", "r²SCAN single point with band energies (18 atoms, 48 k-points, bands at 70 k-points): 21 s on 16 vCPUs (AMD EPYC).", "r²SCAN single point with band energies (18 atoms, 48 k-points, bands at 4 k-points): 28 s on 4 vCPUs (AMD EPYC).", "r²SCAN+SOC single point with band energies (18 atoms, 24 k-points, with a search for the band edges over many further k-points): 31 s on 16 vCPUs (AMD EPYC).", "Together these used 19 vCPU-minutes."]}}